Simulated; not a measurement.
{"formula": "CoNi6Sb", "space_group": "P4/mmm", "property": "relaxed structure and formation energy", "method": {"name": "r²SCAN", "program": "dft", "known_error": "On magnetic metals in our tests, it missed measured formation enthalpies by 0.08 eV per atom and volumes by 2% on average. Its competing phases and elements may have used any of our builds. Put on one zero, their energies agreed within 0.13 meV per atom in nine of ten, but about one magnetic run in fifty ended in another state."}, "notes": ["A learned potential took the relaxation's first steps, and DFT finished it. No distortion of lower symmetry was looked for, except any that an order of spins or orbitals brings, so the crystal may be unstable against one.", "The values with spin–orbit coupling rest on a further run, with no atom moved and the spins started along c. All the others leave it out.", "The hull is built from a list of measured and predicted phases of these elements, in the same method. Most of those were relaxed by a learned potential and then loosely by DFT, which in a few left the potential's cell as it was.", "In our tests the cohesive energies of 22 transition metals missed by 0.4 eV per atom on average, and a compound carries its elements' errors in proportion.", "The states at the Fermi level are averaged over about 0.1 eV.", "A label such as Ni1 counts that element's sites, in the structure's order.", "Our list of phases has no other structure of this formula, so none was compared.", "r²SCAN puts the magnetic metals Cr, Fe and Co too low in energy beside many of their compounds, so one that has been made can seem unstable, most of all where that element is among its competing phases. In our tests, the formation energies of CoSb, Co₂P, Zr₂Co, HfCo₂, FeGe, FeSi and Cr₃Si lay about 0.1 to 0.2 eV per atom above measured ones, but those of Pt's alloys with Cr or Fe (CrPt₃, FePt, FePt₃ and Fe₃Pt) lay about as far below.", "r²SCAN can give a metal moments that are too large, or that the real one lacks, and can choose the wrong order."], "structure": {"cell": {"a": 3.601, "c": 7.176}, "sites": [["Co", "1a", 0, 0, 0], ["Ni", "1c", 0.5, 0.5, 0], ["Ni", "1d", 0.5, 0.5, 0.5], ["Ni", "4i", 0, 0.5, 0.2347], ["Sb", "1b", 0, 0, 0.5]], "relaxed_in": "r²SCAN", "before_relaxation": {"source": "a calculated one from the Alexandria database", "space_group": "P4/mmm", "cell": {"a": 3.645, "c": 7.21}, "sites": [["Co", "1a", 0, 0, 0], ["Ni", "1c", 0.5, 0.5, 0], ["Ni", "1d", 0.5, 0.5, 0.5], ["Ni", "4i", 0, 0.5, 0.2331], ["Sb", "1b", 0, 0, 0.5]]}}, "values": {"formation_energy_eV_per_atom": -0.017, "energy_above_hull_meV_per_atom": 54, "cohesive_energy_eV_per_atom": 4.42, "band_gap_eV": 0.0, "states_at_fermi_level_per_eV_per_atom": 0.81, "unenhanced_sommerfeld_coefficient_mJ_per_K2_per_mol_of_atoms": 1.92, "density_g_per_cm3": 9.51, "volume_Å3_per_atom": 11.63, "magnetic_order": "antiferromagnetic", "kind_of_order_is_decided_in_this_method": true, "net_moment_μB_per_formula_unit": 0.0, "formation_energy_with_spin_orbit_eV_per_atom": -0.015, "band_gap_with_spin_orbit_eV": 0.0, "states_at_fermi_level_with_spin_orbit_per_eV_per_atom": 0.81, "dimensions_of_bonding": 3, "is_polar": false, "nearest_neighbours_Å": {"Co–Ni": 2.47, "Ni–Ni": 2.47, "Ni–Sb": 2.55}, "neighbours": {"Co": "12 Ni (8 at 2.47 and 4 at 2.55 Å) [cuboctahedron]", "Ni1": "8 Ni at 2.47 Å and 4 Co at 2.55 Å [cuboctahedron]", "Ni2": "4 Sb at 2.55 Å and 8 Ni at 2.62 Å [cuboctahedron]", "Ni3": "2 Co at 2.47 Å, 8 Ni (2 at 2.47, 4 at 2.55 and 2 at 2.62 Å) and 2 Sb at 2.62 Å [cuboctahedron]", "Sb": "12 Ni (4 at 2.55 and 8 at 2.62 Å) [cuboctahedron]"}, "shortest_distances_of_other_pairs_Å": {"Co–Sb": 3.59, "Co–Co": 3.6, "Sb–Sb": 3.6}, "lowest_mixture_of_other_formulas": [{"formula": "CoNi8", "space_group": "I4/mmm", "share_of_atoms": 0.643, "formation_energy_eV_per_atom": -0.007, "structure_is_from": "Alexandria"}, {"formula": "NiSb", "space_group": "P6_3/mmc", "share_of_atoms": 0.25, "formation_energy_eV_per_atom": -0.255, "structure_is_from": "the Materials Project"}, {"formula": "CoNi", "space_group": "Pmma", "share_of_atoms": 0.107, "formation_energy_eV_per_atom": -0.024, "structure_is_from": "our own calculations"}], "energy_above_that_mixture_meV_per_atom": 54}, "notes_on_the_results": {"notes": ["The formation energy is relative to ferromagnetic fcc Co (lower in r²SCAN than its usual form), ferromagnetic fcc Ni and rhombohedral Sb."]}, "run_times": {"relaxation_and_ground_state": ["The learned potential PET-OMat, first guess at the structure, which DFT may not use (8 atoms): 7 s on 4 vCPUs (Intel Xeon).", "r²SCAN single point, 11 runs: from 7 s (8 atoms, 384 k-points, light settings) to 32 s (8 atoms, 968 k-points, spin-polarised) on 4 vCPUs (AMD EPYC), summing to 3.2 min.", "r²SCAN single point, 6 runs (spin-polarised): from 16 s (32 atoms, 96 k-points, light settings) to 35 s (16 atoms, 250 k-points, light settings) on 16 vCPUs, summing to 2.1 min.", "r²SCAN relaxation, 4 runs (spin-polarised): from 12 s (8 atoms, 384 k-points, 5 steps) to 36 s (16 atoms, 200 k-points, 5 steps) on 16 vCPUs (AMD EPYC), summing to 1.7 min.", "r²SCAN relaxation (16 atoms, 200 k-points, spin-polarised, 4 steps): 3.9 min on 16 vCPUs (AMD EPYC).", "r²SCAN single point, 2 runs (16 atoms, 484 k-points, spin-polarised): 76 s to 1.9 min each on 16 vCPUs (AMD EPYC).", "r²SCAN single point with band energies (16 atoms, 484 k-points, bands at 141 k-points, spin-polarised): 45 s on 16 vCPUs (AMD EPYC).", "r²SCAN single point with density of states (16 atoms, 98 k-points, 784-point k-mesh for the density of states, spin-polarised): 31 s on 16 vCPUs (Intel Xeon).", "r²SCAN+SOC single point with density of states (16 atoms, 98 k-points, 784-point k-mesh for the density of states): 62 s on 16 vCPUs (AMD EPYC).", "Together these used 3.8 vCPU-hours."]}}